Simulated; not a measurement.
{"formula": "Li2TaVSe4", "space_group": "P-6m2", "property": "orbital make-up of the electronic states", "method": {"name": "r²SCAN, with Löwdin's projections of the states", "program": "our DFT code", "known_error": "In our tests on 61 crystals, our DFT code and VASP agreed within 0.05 eV on a centre and 1 point on a share nine times in ten, but another choice of orbitals often changes a share by 10 to 60% of itself, and typically moves a centre by 0.1 eV, or by 0.3 for an early metal's d and 0.7 for a metal's p."}, "notes": ["Our DFT code projects the states on free atoms' orbitals, made orthogonal by Löwdin's method, and our own script averages over energy, so counts and shares are approximate.", "A shell's centre is the mean energy of the middle 80% of its filled states, over all its element's atoms, and its marks are the means around their 10% and 90% points. Its count includes its share of the bonds, so a formally empty shell has one too.", "Energies are from the Fermi level, and states are counted down to −17 eV. A shell may have gaps between its marks, so its centre is a mean and needn't be a level. Weight in a distant band can pull a mark far out, and the centre too.", "Densities of states are of both spins, and are converged to about 5%, except beside narrow peaks and in dips. Those at the Fermi level are averaged over about 0.1 eV, so beside a steep edge they take in its tail.", "The rest of the states lies in shells that aren't named, such as most elements' outer s, or in no orbital, as between the atoms. Most metals' empty p shells aren't projected on, so their neighbours' counts and shares take in part of that weight.", "These states are calculated without spin–orbit coupling, which would split Se 4p and Ta 5d.", "The remaining notes are on the crystal's structure and ground state.", "Without a U, r²SCAN can turn an insulating sulfide or selenide with moments into a metal, as r²SCAN did GaV₄S₈ in our tests, though most such metals had no gap in HSE06 either.", "r²SCAN can give a metal moments that are too large, or that the real one lacks, and can choose the wrong order."], "caution": "The crystal's structure or ground state is in some doubt; see the notes after the results.", "structure": {"cell": {"a": 3.514, "c": 13.431}, "sites": [["Li", "2g", 0, 0, 0.254], ["Ta", "1a", 0, 0, 0], ["V", "1b", 0, 0, 0.5], ["Se", "2h", "1/3", "2/3", 0.1229], ["Se", "2i", "2/3", "1/3", 0.3834]], "relaxed_in": "r²SCAN", "starting_structure": "a calculated one from the Open Quantum Materials Database"}, "values": {"filled_shells": {"Ta 5d": {"electrons_per_atom": 4.1, "centre_eV": -2.97, "lower_mark_eV": null, "upper_mark_eV": -0.5}, "V 3d": {"electrons_per_atom": 3.8, "centre_eV": -2.22, "lower_mark_eV": -5.4, "upper_mark_eV": -0.7}, "Se 4p": {"electrons_per_atom": 4.7, "centre_eV": -3.96, "lower_mark_eV": -5.9, "upper_mark_eV": -2.2}}, "states_at_the_fermi_level_per_eV_per_atom": 0.16, "mean_states_per_eV_per_atom_in_ranges_from_the_fermi_level": {"−1.5 to 0 eV": 0.33, "−0.3 to 0 eV": 0.13, "0 to 0.3 eV": 0.21, "0 to 1.5 eV": 0.26}, "shares_at_the_fermi_level_percent": {"V 3d": 42, "Ta 5d": 34, "Se 4p": 19, "the rest": 6}, "states_at_the_fermi_level_per_eV_per_atom_of_its_element": {"Ta 5d": 0.42, "V 3d": 0.52, "Se 4p": 0.058}}, "ground_state": {"method": "r²SCAN", "program": "our DFT code", "energy_above_hull_meV_per_atom": 45, "magnetic_order": "antiferromagnetic"}, "notes_on_the_results": {"notes": ["Part of Ta 5d lies far down, among the s bands, which pull its lower mark down to −8.6 eV, so that isn't given as a value.", "Within 1.5 eV of the Fermi level the density of states, per eV and atom and averaged over about 0.1 eV, is highest (0.72) at +1.25 eV. Unaveraged, it is under 0.002, as in a gap or a very light band, from about +0.83 to +1.08 eV.", "The remaining notes are on the crystal's structure and ground state.", "In its magnetic order, a distortion shifts atoms by up to 0.02 Å, which is averaged out in the structure that is given."]}, "run_times": {"this_property": ["Our DFT code, r²SCAN single point with density of states (32 atoms, 90 k-points, 550-point k-mesh for the density of states, spin-polarised): 6.5 min on 16 vCPUs (Intel Xeon)."]}}